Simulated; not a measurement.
{"formula": "VCoAl2", "space_group": "P4/mmm", "property": "plasma frequency and Fermi velocity", "method": {"name": "r²SCAN", "program": "Our DFT code and BoltzTraP2 26.3.1", "known_error": "In our tests on 28 metals, its plasma frequencies missed the measured ones by 13% in the median and were mostly too high, most of all in the magnets Fe and FeSn, at 1.7 and 2.6 times the measured."}, "notes": ["BoltzTraP2 interpolated the bands from 868 irreducible k-points. The sums over the Fermi surface are at 300 K, without spin–orbit coupling, averaged over magnetic domains. The plasma frequency is Drude's, unscreened. All electrons are taken to have one mean free path λ, which isn't calculated. Correlations that make electrons heavier are left out.", "These are the figures of the magnetic order that is given, and can change much with that order.", "The remaining notes are on the crystal's structure and ground state.", "r²SCAN puts the magnetic metals Cr, Fe and Co too low in energy beside many of their compounds, so one that has been made can seem unstable, most of all where that element is among its competing phases."], "caution": "The crystal's structure or ground state is in some doubt; see the notes after the results.", "structure": {"cell": {"a": 2.771, "c": 6.628}, "sites": [["V", "1a", 0, 0, 0], ["Co", "1b", 0, 0, 0.5], ["Al", "2h", 0.5, 0.5, 0.2833]], "relaxed_in": "r²SCAN", "starting_structure": "a calculated one from the Alexandria database"}, "values": {"plasma_frequency_eV": 3.6, "rms_fermi_velocity_1e5_m_per_s": 4.04, "resistivity_times_mean_free_path_1e-16_ohm_m2": 15.9, "lowest_plasma_frequency_eV": 3.4, "highest_plasma_frequency_eV": 3.7, "resistivity_times_mean_free_path_along_best_axis_1e-16_ohm_m2": 14.9, "resistivity_times_mean_free_path_along_worst_axis_1e-16_ohm_m2": 18.2}, "ground_state": {"method": "r²SCAN", "program": "our DFT code", "energy_above_hull_meV_per_atom": 53, "magnetic_order": "antiferromagnetic"}, "repeats": [{"of": "a sum over the Fermi surface", "report": ["Fermi surface at 300 K, on the structure that our DFT code relaxed, by BoltzTraP2 on VASP's bands in r²SCAN without spin–orbit coupling, averaged over magnetic domains.", "The plasma frequency is 3.68 eV in the ab plane and 3.37 along c, with a root mean square of 3.58. The root-mean-square velocity is 4.04 × 10⁵ m/s. On its own k-mesh and at 300 K, this sum has 0.38 states per eV and atom at the Fermi level.", "With one mean free path for all electrons, the resistivity times that path is 15.0 × 10⁻¹⁶ Ω m² in the ab plane and 18.3 along c, with a harmonic mean of 16.0.", "Each run chooses its own uniform k-mesh, which here has 5,832 points, so part of any difference from another run may be the mesh's."], "run_times": {"this_calculation": ["BoltzTraP2, band interpolation and Boltzmann transport, 3 runs (8 atoms, 10 bands): from 5 s (336 irreducible k-points) to 9 s (868 irreducible k-points) on 4 vCPUs (AMD EPYC), summing to 20 s."]}}], "notes_on_the_results": {"notes": ["The plasma frequency is 3.70 eV in the ab plane and 3.40 along c, with a root mean square of 3.60. On their own k-mesh, these sums have 0.39 states per eV and atom at the Fermi level.", "The resistivity times λ is 14.9 × 10⁻¹⁶ Ω m² in the ab plane and 18.2 along c, with a harmonic mean of 15.9.", "The remaining notes are on the crystal's structure and ground state.", "DFT often gives a metal weak moments that the real one lacks, so this one's may not be real.", "In its magnetic order, a distortion strains the crystal by up to 0.3%, which is averaged out in the structure that is given."]}, "run_times": {"this_property": ["Our DFT code, r²SCAN single point with band energies, 5 runs (8 atoms, 2,250 k-points, spin-polarised): from 31 s (bands at 320 k-points) to 41 s (bands at 868 k-points) on 16 vCPUs (AMD EPYC), summing to 2.9 min.", "BoltzTraP2, band interpolation and Boltzmann transport, 3 runs (8 atoms, 10 bands): from 6 s (138 irreducible k-points) to 9 s (868 irreducible k-points) on 4 vCPUs (AMD EPYC), summing to 22 s.", "Together these used 48 vCPU-minutes."]}}